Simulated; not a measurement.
{"material": "amorphous SnO₂", "nominal_atomic_percent": {"O": 66.67, "Sn": 33.33}, "how_its_cells_were_made": "The learned potential PET-MAD-S 1.6 cooled 6 melts of about 99 atoms (starting temperature 3300 to 3500 K) at 72 to 77 K/ps, with its pressure corrected to DFT's, to 45% of their starting temperature, and then to 300 K in a few ps. VASP, in r²SCAN+rVV10 without spin, then relaxed each glass's atoms and volume at 0 K. Springs kept the hot anions from pairing. So fast a quench leaves more disorder than a real glass has, and the composition may really crystallise or unmix.", "cell": "Number 5 of 6. One cell's values scatter about the glass's.", "atoms_in_the_cell": {"O": 66, "Sn": 33}, "structure": {"method": "A learned potential's quench, last relaxed in r²SCAN+rVV10 by our DFT code.", "cubic_cell_side_angstrom": 10.866, "positions_angstrom": {"O": [[0.93, 3.5, 1.14], [10.71, 8.01, 6.67], [5.83, 8.62, 4.6], [8.19, 6.52, 5.7], [6.85, 4.08, 6.57], [10.08, 4.09, 6.36], [9.11, 10.63, 9.88], [0.77, 5.98, 4.78], [3.15, 9.26, 5.01], [5.14, 2.45, 8.83], [0.23, 0.69, 2.14], [10.56, 5.2, 9.96], [4.25, 2.2, 6.3], [5.55, 1.53, 1.88], [3.5, 1.47, 10.77], [3.0, 7.57, 7.44], [7.3, 0.93, 8.29], [2.04, 3.59, 5.95], [2.05, 1.36, 4.8], [9.53, 9.34, 1.4], [6.89, 1.55, 5.52], [8.82, 3.02, 9.47], [0.82, 9.3, 3.94], [8.98, 5.65, 8.05], [7.44, 0.11, 3.51], [8.22, 3.0, 3.29], [2.78, 4.74, 3.73], [6.52, 10.76, 10.72], [6.42, 5.95, 3.73], [6.48, 3.23, 0.1], [9.28, 8.48, 4.25], [3.72, 9.09, 10.38], [10.35, 6.28, 2.44], [4.91, 10.12, 6.81], [4.69, 0.41, 4.33], [1.39, 3.51, 9.0], [8.04, 5.98, 0.46], [3.6, 4.89, 7.62], [5.41, 9.7, 1.91], [2.3, 6.66, 9.73], [1.33, 9.56, 9.18], [10.82, 2.02, 7.47], [10.5, 7.95, 9.77], [7.44, 8.13, 2.13], [3.94, 6.43, 5.22], [0.1, 3.24, 3.66], [7.85, 7.97, 8.83], [7.72, 9.48, 6.35], [6.09, 5.33, 9.0], [2.94, 10.63, 1.8], [9.97, 10.39, 7.39], [2.08, 5.88, 1.35], [0.73, 0.8, 10.39], [2.67, 1.12, 8.01], [3.74, 7.61, 2.59], [4.77, 6.72, 10.71], [3.09, 2.56, 2.34], [5.58, 7.19, 7.39], [3.54, 4.08, 10.29], [8.42, 1.06, 1.28], [1.43, 10.34, 6.56], [5.15, 3.56, 4.02], [10.05, 0.92, 4.81], [1.16, 8.57, 1.11], [5.03, 4.8, 1.63], [0.87, 5.87, 7.5]], "Sn": [[4.53, 5.76, 3.34], [6.5, 2.11, 3.54], [2.34, 5.56, 6.08], [9.61, 1.69, 2.91], [1.11, 7.78, 8.31], [3.37, 2.82, 4.39], [4.44, 8.21, 6.12], [7.1, 5.85, 7.31], [1.77, 1.49, 1.23], [3.3, 2.99, 8.41], [3.93, 9.64, 3.23], [10.66, 8.22, 2.68], [10.27, 3.8, 8.42], [0.8, 0.41, 8.29], [0.9, 4.93, 2.82], [9.07, 6.66, 9.84], [7.51, 7.54, 3.99], [4.56, 2.95, 0.89], [3.25, 0.3, 6.13], [8.22, 9.88, 8.23], [10.81, 9.8, 10.8], [6.29, 5.28, 0.13], [2.97, 7.64, 0.68], [7.75, 1.57, 10.26], [4.25, 6.39, 8.81], [1.59, 4.79, 10.57], [10.12, 6.14, 6.13], [4.53, 10.64, 0.38], [6.43, 10.48, 5.29], [7.48, 10.06, 1.66], [10.57, 9.78, 5.51], [0.32, 2.49, 5.54], [6.2, 2.36, 7.2]]}}, "density": {"method": "The volume that VASP's r²SCAN+rVV10 gave after the learned potential's quench.", "known_error": "It was 4% from the measured density (root mean square) in 45 oxide glasses and dense films.", "g_per_cm3": 6.44}, "thermal_conductivity": {"method": "Calculated by the harmonic theory of Allen and Feldman, in r²SCAN+rVV10 without spin, by our plane-wave PAW DFT code. That relaxed the cell's atoms again at its volume, to 0.003 eV/Å, and found its force constants by perturbation theory, at 500 eV and Γ. They were interpolated to 4×4×4 wavevectors, with the long-ranged forces of the Born charges. A mode's diffusivity sums its couplings to the others by the heat flux, and we gave that sum's delta function a Gaussian's standard deviation of 1.1 meV, which is four spacings of the lower half of the modes. The modes have Bose–Einstein statistics, and the structure is frozen at every temperature. Anharmonicity, the long free paths of sound waves, any electrons' heat and a film's interfaces are left out.", "known_error": "It usually reads low, and it failed its check on films. For about 55 bulk oxide glasses at room temperature, it gave a median 0.8 of the measured value, and 0.65 to 1.1 for eight in ten. About a quarter of those were measured as diffusivities, which we multiplied by our own heat capacities. For 19 oxide and nitride films the median was 0.8 too, but that range was 0.5 to 1.6, and it predicted the changes between one laboratory's films no better than assuming none. In–Zn and In–Ga–Zn oxides read 0.45 to 0.75, and no oxide of Hf or Zr could be checked. Other temperatures are nearly unchecked, and the cold values can be much lower still, as Si₃N₄'s was at 100 K.", "cautions": ["Some of these results are doubtful; see the notes after them."], "at_300_k_w_per_m_k": 0.763, "along_x_y_and_z_at_300_k_w_per_m_k": [0.764, 0.754, 0.77], "by_temperature_w_per_m_k": {"100 K": 0.415, "150 K": 0.551, "200 K": 0.647, "250 K": 0.715, "300 K": 0.763, "400 K": 0.823, "500 K": 0.855, "600 K": 0.875}, "notes_on_the_results": {"cautions": ["In this cell, some interpolated modes away from Γ are imaginary, and are left out."]}}, "dielectric_response": {"method": "Perturbation theory in r²SCAN+rVV10 by our DFT code, on a shifted 2×2×2 mesh, with the ions' part from the harmonic modes at Γ. One soft mode can dominate that part in a cell.", "known_error": "These weren't themselves checked against measurements. In 356 oxide cells both constants were a median 2% above those of a method in VASP, whose static constant erred by about 25% against measured oxides. That one was 1.6 to 1.8 times too high for five of nine films with much La or Zr, and only 0.4 to 0.6 of the four highest measured constants, those of Nb₂O₅, SrTa₂O₆, LaLuO₃ and a bismuth borate.", "electronic_dielectric_constant": 4.3, "static_dielectric_constant": 17.9, "mean_born_charges_e": {"O": -2.05, "Sn": 4.1}}, "run_times": ["r²SCAN+rVV10 relaxation, perturbation theory with a field and Allen–Feldman sums in our DFT code (99 atoms): 503 s on 16 vCPUs (AMD EPYC)."]}